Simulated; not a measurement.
{"formula": "Sc8CN3S4", "space_group": "R-3m", "property": "relaxed structure and formation energy", "method": {"name": "r²SCAN", "program": "dft", "known_error": "On compounds other than oxides and halides in our tests, it missed measured formation enthalpies by 0.06 eV per atom and volumes by 1.6% on average. Its competing phases and elements may have used any of our builds. Put on one zero, their energies agreed within 0.13 meV per atom in nine of ten, but about one magnetic run in fifty ended in another state."}, "notes": ["A learned potential took the relaxation's first steps, and DFT finished it. No distortion of lower symmetry was looked for, except any that an order of spins or orbitals brings, so the crystal may be unstable against one.", "The hull is built from a list of measured and predicted phases of these elements, in the same method. Most of those were relaxed by a learned potential and then loosely by DFT, which in a few left the potential's cell as it was.", "In our tests the cohesive energies of 22 transition metals missed by 0.4 eV per atom on average, and a compound carries its elements' errors in proportion.", "The states at the Fermi level are averaged over about 0.1 eV.", "A label such as Sc1 counts that element's sites, in the structure's order.", "The formation energy is relative to hcp Sc (ferromagnetic in r²SCAN, unlike the real metal; the moments lower that metal by about 40 meV per Sc atom), graphite, N₂ molecules and orthorhombic S₈.", "Our list of phases has no other structure of this formula, so none was compared."], "values": {"formation_energy_eV_per_atom": -1.983, "energy_above_hull_meV_per_atom": 36, "cohesive_energy_eV_per_atom": 6.11, "band_gap_eV": 0.0, "states_at_fermi_level_per_eV_per_atom": 0.32, "unenhanced_sommerfeld_coefficient_mJ_per_K2_per_mol_of_atoms": 0.75, "density_g_per_cm3": 3.87, "volume_Å3_per_atom": 14.52, "magnetic_order": "none", "dimensions_of_bonding": 3, "is_polar": false, "nearest_neighbours_Å": {"Sc–C": 2.29, "Sc–N": 2.29, "Sc–S": 2.6}, "neighbours": {"Sc1": "3 N at 2.29 Å, 3 S at 2.61 Å and 9 Sc (3 at 3.09 and 6 at 3.39 Å) [ScN₃S₃ octahedron, angles 81 to 96°]", "Sc2": "1 C at 2.29 Å, 2 N at 2.30 Å, 3 S (2 at 2.60 and 1 at 2.61 Å) and 9 Sc at 3.09 to 3.40 Å [ScCN₂S₃ octahedron, angles 81 to 95°]", "C": "6 Sc at 2.29 Å", "N": "6 Sc (2 at 2.29 and 4 at 2.30 Å)", "S1": "6 Sc at 2.61 Å", "S2": "6 Sc (4 at 2.60 and 2 at 2.61 Å)"}, "lowest_mixture_of_other_formulas": [{"formula": "Sc6CS5", "space_group": "C2/m", "share_of_atoms": 0.5, "formation_energy_eV_per_atom": -1.96, "structure_is_from": "Alexandria"}, {"formula": "ScN", "space_group": "Fm-3m", "share_of_atoms": 0.375, "formation_energy_eV_per_atom": -2.18, "structure_is_from": "the Materials Project"}, {"formula": "Sc3CS2", "space_group": "C2/m", "share_of_atoms": 0.125, "formation_energy_eV_per_atom": -1.777, "structure_is_by_analogy": true}], "energy_above_that_mixture_meV_per_atom": 36}, "structure": {"cell": {"a": 6.784, "c": 17.491}, "sites": [["Sc", "6c", 0, 0, 0.2653], ["Sc", "18h", 0.1663, 0.8337, 0.0687], ["C", "3a", 0, 0, 0], ["N", "9e", 0.5, 0, 0], ["S", "3b", 0, 0, 0.5], ["S", "9d", 0.5, 0, 0.5]], "relaxed_in": "r²SCAN", "before_relaxation": {"source": "a calculated one from the Alexandria database", "space_group": "R-3m", "cell": {"a": 6.801, "c": 17.547}, "sites": [["Sc", "6c", 0, 0, 0.2653], ["Sc", "18h", 0.1663, 0.8337, 0.0688], ["C", "3a", 0, 0, 0], ["N", "9e", 0.5, 0, 0], ["S", "3b", 0, 0, 0.5], ["S", "9d", 0.5, 0, 0.5]]}}, "notes_on_the_results": {"notes": ["Through its 3 N and 3 S, Sc1 shares edges with 12 Sc, and corners with 6 Sc (Sc–N/S–Sc 180°). Through its 1 C, 2 N and 3 S, Sc2 shares edges with 12 Sc, and corners with 6 Sc (Sc–C/N/S–Sc 180°).", "No lower state came from starting with parallel spins."]}, "run_times": {"relaxation_and_ground_state": ["The learned potential PET-MAD, first guess at the structure, which DFT may not use (16 atoms): 10 s on 4 vCPUs (AMD EPYC).", "r²SCAN single point, 4 runs (16 atoms): from 11 s (162 k-points, light settings) to 18 s (162 k-points, spin-polarised, light settings) on 4 vCPUs (AMD EPYC), summing to 63 s.", "r²SCAN single point (16 atoms, 1,024 k-points): 15 s on 16 vCPUs (AMD EPYC).", "r²SCAN relaxation (16 atoms, 6×6×6 k-mesh, 5 steps): 12 s on 16 vCPUs (AMD EPYC).", "r²SCAN single point with band energies (16 atoms, 6×6×6 k-mesh, bands at 111 k-points): 13 s on 16 vCPUs (AMD EPYC).", "Together these used 16 vCPU-minutes."]}}